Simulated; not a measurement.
{"property": "XPS core-level shifts at a defect", "host": "monoclinic ZrO₂", "formula": "ZrO2", "space_group": "P2_1/c", "defect": "Al on a site of Zr next to a vacancy of O", "symbol": "Al_Zr–v_O(-1)", "charge": -1, "series": ["Core-level shifts of Al in monoclinic ZrO₂", "Core-level shifts of the host's atoms around a guest on a site of Zr next to a vacancy of O in monoclinic ZrO₂"], "method": "Every value is calculated by DFT, and not measured, in the plane-wave PAW program VASP 6.6.1. The cell has 144 sites, on a lattice from r²SCAN in our DFT code, with one mean-value k-point, a cutoff of 410 eV and the PAW files Al_GW, O and Zr_sv. The start is the lowest state of this charge in an earlier search of many sites, shapes and spins, in r²SCAN and HSE06. Its relaxation is in the meta-GGA r²SCAN, as a closed shell. That state's bonds, charges and core levels are used to choose at most three atoms, within 5.5 Å of the defect. On that structure, r²SCAN, the screened hybrid HSE06 and the GGA PBEsol give each one's binding energy as the difference of two total energies (ΔSCF), without and with a whole core hole. Its electron leaves the cell, the valence electrons relax, and the atoms and the other core electrons are held. The hole has no spin, and there is no spin–orbit coupling. Such an energy holds a constant of the PAW file, so only its shift is given, from a reference in the same supercell. Our own code aligns each cell with the perfect one by its far atoms' core levels, and takes out the potential of a charged defect's images, as Kumagai and Oba's point charges (Phys. Rev. B 89, 195205) in the crystal's calculated static permittivity. Bader charges are from critic2, with the smooth valence density summed in the whole density's basins, so they can differ from all-electron ones. The warm-ups start from neutral atoms' density, which in a charged cell draws a harmless warning from VASP's mixer (BRMIX).", "definitions": "A positive shift is to a higher binding energy. It's that between two peaks of one sample, with one Fermi level, in the limit of few defects. A defect that moves the Fermi level also moves all the peaks together, which isn't counted. A charged defect's own potential is counted, with no screening by free carriers or by a nearby defect of the other sign. The initial-state part is from the Kohn–Sham core level in the ground state, and the screening part is the rest, which is negative where the electrons screen the hole better than at the reference. The final state is the one that an SCF with a closed shell reached, and there are no satellites, widths or intensities. Few atoms lie beside a dilute defect, so a shift doesn't show that its peak could be seen. A small v is a vacancy.", "lab_check": "This method missed its lab check, whose mark was a mean miss of 25%. On 36 shifts of a host's atom with one or two known bonds changed, r²SCAN's mean miss was 0.63 eV, or 56% of the measured shifts' mean size (59% in HSE06 and 52% in PBEsol). Of the 34 that were measured at 0.3 eV or more, it gave 33 the right sign and 1 almost no shift, but it gave the smaller shift of Si–H in silicon the wrong sign. All are lines of O, C, Si, Ge or As, so no metal's line was checked, and none was measured at a lone defect in a bulk crystal. They are of the same bond at a surface, at an interface or in a film, where its strain, screening and charge differ. Our shift was too large in 13 of the 14 where our defect was charged (mostly O–H), and too small in 15 of the 22 where it was neutral. On 6 shifts between two forms of a guest, mostly in heavily doped or implanted samples, r²SCAN's mean miss was 2.55 eV (89%), with every sign right. Most of that miss is from two shifts in SiO₂ between forms of opposite charge, which it made about 2.5 times too large.", "known_error": "In our tests in r²SCAN, a cell about twice as large moved 35 shifts at 16 charged defects by a mean 0.02 eV (1.5% of their mean size) and at most 0.08, and 12 shifts at 6 neutral ones by a mean 0.04 eV (6%) and at most 0.15, at a deep defect in silicon. A cutoff of 600 eV with harder PAW files for the light elements moved 20 shifts by a mean 0.01 eV (0.7%). Like atoms' core levels in the perfect cells differ by up to 0.04 eV, and mostly by under 0.01, so a shift of under 0.1 eV means little. Searching 61 defects again, with three times the random moves, found a lower state at 7 of their 183 stable charges (4%).", "notes": ["Any electrons in the empty site are counted in its neighbours' Bader charges, and can be shared out unevenly among like atoms, so only their sum is reliable.", "In our tests on a few gas molecules, the frozen core of this PAW file for Al put two Al 2p shifts a mean 0.15 eV (12%) off all-electron ΔSCF's in PySCF."], "lines": [{"line": "Al 2p", "atom": "Al1", "which": "the defect's own Al", "neighbours_in_r²SCAN": "5 O at 1.85 to 2.01 Å", "Bader_charge_in_r²SCAN_e": 2.49, "against": "the line of Al_Zr(-1) in the same crystal", "shift_eV": {"r²SCAN": -0.27, "HSE06": -0.25, "PBEsol": -0.25}, "agreement_between_methods": "The three methods agree on the sign. They span 0.02 eV, or 8% of their mean size.", "parts_in_r²SCAN_eV": {"initial_state": -0.15, "screening": -0.12}, "alignment_and_images_included_in_r²SCAN_eV": -0.04, "reference_sites_in_r²SCAN": [{"neighbours": "6 O at 1.86 to 2.14 Å", "Bader_charge_e": 2.52}]}, {"line": "O 1s", "atom": "O5", "which": "the O whose bonds the defect changes most, or one of several such, which is on or near a site of its own, 2.0 Å from the nearest part of the defect", "neighbours_in_r²SCAN": "1 Al at 1.99 Å and 3 Zr at 2.16 to 2.56 Å", "Bader_charge_in_r²SCAN_e": -1.47, "against": "the line of O on the same kind of site in the perfect crystal", "shift_eV": {"r²SCAN": -0.53, "HSE06": -0.59, "PBEsol": -0.52}, "shift_from_the_mean_line_of_all_its_sites_eV": {"r²SCAN": -0.3, "HSE06": -0.34, "PBEsol": -0.3}, "agreement_between_methods": "The three methods agree on the sign. They span 0.07 eV, or 13% of their mean size.", "parts_in_r²SCAN_eV": {"initial_state": -0.41, "screening": -0.12}, "alignment_and_images_included_in_r²SCAN_eV": -0.28, "reference_sites_in_r²SCAN": [{"is_this_atom's": true, "share": 0.5, "neighbours": "4 Zr at 2.15 to 2.27 Å", "Bader_charge_e": -1.36, "shift_from_the_mean_eV": 0.22}, {"share": 0.5, "neighbours": "3 Zr at 2.05 to 2.16 Å", "Bader_charge_e": -1.3, "shift_from_the_mean_eV": -0.22}]}, {"line": "Zr 3d", "atom": "Zr7", "which": "the Zr whose bonds the defect changes most, or one of several such, which is on or near a site of its own, 2.1 Å from the nearest part of the defect", "neighbours_in_r²SCAN": "6 O at 2.07 to 2.30 Å", "Bader_charge_in_r²SCAN_e": 2.12, "against": "the line of Zr in the perfect crystal", "shift_eV": {"r²SCAN": -1.27, "HSE06": -1.41, "PBEsol": -1.12}, "agreement_between_methods": "The three methods agree on the sign. They span 0.29 eV, or 23% of their mean size.", "parts_in_r²SCAN_eV": {"initial_state": -0.69, "screening": -0.58}, "alignment_and_images_included_in_r²SCAN_eV": -0.28, "reference_sites_in_r²SCAN": [{"neighbours": "7 O at 2.05 to 2.27 Å", "Bader_charge_e": 2.66}]}], "structure_in_r²SCAN": {"shape": "One Al lies on a 7-fold site of Zr, with 5 O at 1.85 to 2.01 Å. A 4-fold site of O is empty, 2.33 Å from the Al. The empty site of O is of kind 1 of 2, which has 4 Zr at 2.15 to 2.27 Å in the perfect crystal.", "largest_force_eV_per_Å": 0.03, "triplet_above_the_closed_shell_at_this_structure_and_k_point_eV": 1.05, "nearest_and_most_shifted_atoms": {"columns": "atom, x, y and z (Å from the defect's middle), Bader charge (e), and initial-state shift (eV; Al 2p, O 1s and Zr 3d) from its own site in the perfect crystal, or for one of the defect's own atoms from its reference", "rows": ["Al1 -0.646 -0.792 0.560 +2.49 -0.15", "O2 -1.550 -2.177 1.392 -1.43 -0.37", "O3 -2.110 0.337 0.348 -1.41 -0.39", "O4 -1.242 -1.421 -1.182 -1.39 -0.35", "O5 0.205 0.477 1.834 -1.47 -0.41", "O6 0.967 -1.729 -0.194 -1.47 -0.40", "Zr7 2.180 -0.306 -1.528 +2.12 -0.69", "Zr8 0.009 2.290 -1.970 +2.32 -0.56", "Zr9 1.736 1.765 1.024 +2.37 -0.72", "O10 1.074 3.276 -0.329 -1.37 -0.02", "O11 2.992 0.341 0.334 -1.31 -0.15", "O12 1.066 0.706 -3.159 -1.37 -0.01", "O13 0.833 -2.010 2.496 -1.31 -0.73", "O14 -1.719 1.169 -2.278 -1.31 -0.20", "Zr15 -2.924 -0.318 -1.545 +2.65 -0.28", "Zr16 -0.056 -2.895 -1.913 +2.65 -0.20"]}, "references": {"Al_Zr(-1)": "One Al lies on a 7-fold site of Zr, with 6 O at 1.86 to 2.14 Å."}, "primitive_cell_Å": ["5.1534 0.0000 -0.0098", "0.0000 5.2249 0.0000", "-0.8617 0.0000 5.2606"], "supercell_matrix": [[-1, -2, -1], [1, -2, 1], [-2, 1, 1]], "nearest_image_Å": 12.5}, "run_times": ["r²SCAN relaxation in VASP, with core levels and a triplet's single point, 2 runs (143 to 144 atoms): 780 to 822 s each on 16 vCPUs (AMD EPYC).", "r²SCAN relaxation of the perfect cell in VASP, with core levels and Bader charges (144 atoms): 405 s on 16 vCPUs (AMD EPYC).", "r²SCAN single point in VASP, and its Bader charges in critic2, 3 runs (143 to 144 atoms): 170 to 312 s each on 16 vCPUs (AMD EPYC, Intel Xeon).", "r²SCAN single points without a core hole and with each, in VASP, from a semilocal warm-up, 4 runs (143 to 144 atoms): 380 to 756 s each on 16 vCPUs (AMD EPYC).", "HSE06 single point without a core hole, in VASP, from a semilocal warm-up, 3 runs (143 to 144 atoms): 1,295 to 1,351 s each on 16 vCPUs (AMD EPYC).", "HSE06 single point with a core hole, in VASP, from a semilocal warm-up, 7 runs (143 to 144 atoms): 763 to 1,271 s each on 16 vCPUs (AMD EPYC, Intel Xeon).", "PBEsol single points without a core hole and with each, in VASP, from a semilocal warm-up, 4 runs (143 to 144 atoms): 235 to 523 s each on 16 vCPUs (AMD EPYC, Intel Xeon).", "PBEsol single point without a core hole, in VASP, from a semilocal warm-up (144 atoms): 140 s on 16 vCPUs (AMD EPYC)."]}